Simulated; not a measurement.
{"formula": "MnCrNbO6", "space_group": "P4_2nm", "property": "dielectric response", "method": {"name": "r²SCAN+U (U = 1.7 eV on Mn and 1 eV on Cr) finite displacements for the vibrations and the Born charges, by forces and Berry phases, and HSE06 perturbation theory for the electronic permittivity, at 0 K, in its magnetic order", "program": "dft", "known_error": "In our tests of this method on magnetic insulators in which HSE06 gave a value, most of them with a U, the electronic permittivity was typically 5% from the measured one (12 crystals, whose mean errors reached 10%), and the static one typically 7% (15, many measured at room temperature, whose mean errors reached 21%)."}, "notes": ["Perturbation theory here doesn't take r²SCAN with spin, so the electronic permittivity is HSE06's, on the same structure.", "The indices and the reflectance, at normal incidence, hold well below the gap and above the vibrations, and the polarisability is by Clausius and Mossotti's relation. A single permittivity is a mean over directions, and the single index and the reflectance follow from the mean electronic permittivity. The principal indices are listed lowest first, and the birefringence is their spread.", "Tensors have x along a and y in the plane of a and b, and a Born tensor is that of the atom at its site's listed position, with a row for each direction of the field. An element's sites are numbered in the structure's order.", "The listed frequencies are harmonic, at Γ and transverse, with each degenerate set given once. Stability away from Γ wasn't calculated.", "The static permittivity is for a cell that keeps its shape, so it leaves out any part from a piezoelectric strain.", "The remaining notes are on the crystal's structure and ground state.", "In our tests on oxides, the gap in r²SCAN with a U missed measured ones by 0.5 eV on average, and was about as often too wide as too narrow.", "r²SCAN+U can choose the wrong magnetic order, or give one to a crystal that really has none."], "caution": "Some of these results are doubtful; see the notes after them.", "values": {"static_permittivity": 24.4, "electronic_permittivity": 6.44, "ionic_permittivity": 18.0, "refractive_index": 2.54, "principal_refractive_indices": [2.475, 2.475, 2.661], "birefringence": 0.186, "reflectance_below_the_gap": 0.189, "electronic_polarisability_Å3_per_formula_unit": 14.3, "static_permittivity_tensor": [[24.0, 0, 0], [0, 24.0, 0], [0, 0, 25.4]], "electronic_permittivity_tensor": [[6.13, 0, 0], [0, 6.13, 0], [0, 0, 7.08]], "born_charges_e": [{"site": "Mn", "mean": 4.92, "tensor": [[4.62, -0.96, 0], [-0.96, 4.62, 0], [0, 0, 5.52]]}, {"site": "Cr", "mean": 3.32, "tensor": [[3.16, -1.15, 0], [-1.15, 3.16, 0], [0, 0, 3.64]]}, {"site": "Nb", "mean": 7.82, "tensor": [[7.36, -0.9, 0], [-0.9, 7.36, 0], [0, 0, 8.74]]}, {"site": "O1", "mean": -2.65, "tensor": [[-2.66, -1.64, -0.22], [-1.64, -2.66, -0.22], [-0.31, -0.31, -2.63]]}, {"site": "O2", "mean": -2.73, "tensor": [[-2.27, -1.21, -0.06], [-1.21, -2.27, -0.06], [-0.07, -0.07, -3.64]]}, {"site": "O3", "mean": -2.65, "tensor": [[-2.64, -1.58, 0.65], [-1.58, -2.64, 0.65], [0.32, 0.32, -2.67]]}], "infrared_active_frequencies_cm-1": [92, 200, 235, 293, 304, 307, 334, 352, 364, 393, 440, 447, 454, 500, 517, 525, 546, 571, 600, 659, 680, 796], "permittivity_that_each_adds": [0.92, 0.03, 3.96, 1.4, 0.01, 2.94, 0.08, 0.01, 2.65, 0.21, 2.85, 0.01, 0.3, 0.15, 0.32, 0.05, 0.0, 1.32, 0.74, 0.02, 0.02, 0.0], "other_optical_frequencies_cm-1": [139, 198, 219, 272, 292, 353, 359, 395, 425, 468, 571, 646, 661, 725, 821], "highest_polar_longitudinal_frequency_cm-1": 801}, "structure": {"cell": {"a": 4.575, "c": 8.883}, "sites": [["Mn", "2a", 0, 0, 0], ["Cr", "2a", 0, 0, 0.3325], ["Nb", "2a", 0, 0, 0.6636], ["O", "4c", 0.1903, 0.1903, 0.1621], ["O", "4c", 0.1929, 0.1929, 0.8381], ["O", "4c", 0.2043, 0.2043, 0.5026]], "relaxed_in": "r²SCAN+U (U = 1.7 eV on Mn and 1 eV on Cr)", "starting_structure": "a calculated one from the Alexandria database"}, "ground_state": {"method": "r²SCAN+U", "program": "dft", "energy_above_hull_meV_per_atom": 10, "magnetic_order": "antiferromagnetic"}, "notes_on_the_results": {"notes": ["Of the 18.0 that the ions add to the mean permittivity, 3.96 comes from the vibration at 235 cm⁻¹ (kinetic energy 58% Nb and 31% O), 2.94 from that at 307 cm⁻¹ (64% Nb and 26% O) and 2.85 from that at 440 cm⁻¹ (46% O and 45% Mn). The lowest vibration that adds 0.1 or more is at 92 cm⁻¹ (73% Nb and 15% Mn), and adds 0.92. The polar vibrations' mean frequency, weighted by what each adds and taken over inverse squares, is 256 cm⁻¹.", "The lowest optical vibration's kinetic energy is 73% Nb and 15% Mn, and the highest one's 97% O.", "Where the gap without exact exchange is narrow or closed, as it is here, HSE06's electronic permittivity can be far off.", "For comparison, the crystal was relaxed again and calculated wholly in PBEsol, with a U of 2.8 eV on Cr and 3.9 eV on Mn. Its volume there is 0.3% smaller. Its gap on the k-mesh is then 0.91 eV. That gives a mean electronic permittivity of 8.43 and a static one of 25.0, with the lowest vibration at 94 cm⁻¹. That relaxation, and any run in PBEsol with phonons or Berry phases, count in this record's times, but not in its values."]}, "run_times": {"this_property": ["r²SCAN+U finite-difference Γ-point phonons with their ground state (36 atoms, 75 k-points, spin-polarised): 22 min on 16 vCPUs (Intel Xeon).", "r²SCAN+U single point with Berry-phase polarisation, 22 runs (36 atoms, 6×6×6 k-mesh, spin-polarised): 37 s to 9.3 min each on 16 vCPUs, summing to 79 min.", "HSE06 single point (36 atoms, 32 k-points, spin-polarised): 2.7 min on 16 vCPUs (Intel Xeon).", "HSE06 DFPT permittivity and Born charges with their ground state (36 atoms, 32 k-points, further k-points of its own for the field's response, spin-polarised): 13 min on 32 vCPUs (Intel Xeon).", "PBEsol+U single point (36 atoms, 32 k-points, spin-polarised): 37 s on 4 vCPUs (Intel Xeon).", "PBEsol+U single point, 2 runs (36 atoms, spin-polarised): 14 s (128 k-points) and 30 s (147 k-points) on 16 vCPUs.", "PBEsol+U relaxation (36 atoms, 75 k-points, spin-polarised, 6 steps): 38 s on 16 vCPUs (Intel Xeon).", "PBEsol+U single point with band energies, 2 runs (36 atoms, 147 k-points, spin-polarised): 48 s (bands at 39 k-points) and 67 s (bands at 16 k-points) on 16 vCPUs.", "PBEsol+U DFPT Γ-point phonons, permittivity and Born charges with their ground state (36 atoms, 75 k-points, further k-points of its own for the field's response, spin-polarised): 12 min on 16 vCPUs (Intel Xeon).", "Together these used 39 vCPU-hours."]}}